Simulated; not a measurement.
{"formula": "CoRuZnSn", "space_group": "F-43m", "property": "Mössbauer parameters", "of": {"nucleus": "99Ru"}, "method": {"name": "r²SCAN", "program": "dft", "known_error": "In our tests its isomer shifts missed 11 measured ones by 0.06 mm/s on average, of a range of 1.9."}, "notes": ["The parameters are for atoms at rest. Velocities are for the γ ray of 89.4 keV. The coupling is eQVzz, for the excited level's tabulated quadrupole moment Q of +231 mb (Stone, IAEA, INDC(NDS)-0833, 2021).", "The hyperfine field rests on the calculated magnetic order, leaves out its orbital and dipolar parts, which can be as large, and isn't given as a value. In our tests on two oxides, with parallel spins, it was 0.9 and 2.9 times the measured one.", "The isomer shift is against Ru metal, from the density at the nucleus by a straight line that is fitted to the measured shifts of 11 sites. Four of those are complex ions, which we calculated in salts of our own choice. We haven't compared this nucleus's calculated couplings with measured ones.", "Spin–orbit coupling is left out, which can move the gradients at and beside Sn. In our tests it moved some heavy elements' by next to nothing, and Bi's in Bi₂Se₃ by over half.", "The gradients are those of the magnetic state, whose order, uneven filling of the orbitals or slight distortion can give a site a gradient or an asymmetry that the structure's symmetry forbids.", "The remaining notes are on the crystal's structure and ground state.", "r²SCAN puts the magnetic metals Cr, Fe and Co too low in energy beside many of their compounds, so one that has been made can seem unstable, most of all where that element is among its competing phases."], "caution": "The crystal's structure or ground state is in some doubt; see the notes after the results.", "values": {"sites": {"Ru": {"isomer_shift_mm_per_s": -0.59, "quadrupole_coupling_mm_per_s": 0.0, "Vzz_1e21_V_per_m2": -0.029, "asymmetry": 0, "Vzz_axis": "along ⟨111⟩ (along its bonds to Sn and Zn)", "contact_hyperfine_field_T": null}}}, "structure": {"cell": {"a": 6.116}, "sites": [["Co", "4a", 0, 0, 0], ["Ru", "4b", 0.5, 0.5, 0.5], ["Zn", "4c", 0.25, 0.25, 0.25], ["Sn", "4d", 0.75, 0.75, 0.75]], "relaxed_in": "r²SCAN", "starting_structure": "a calculated one from the Open Quantum Materials Database"}, "ground_state": {"method": "r²SCAN", "program": "dft", "energy_above_hull_meV_per_atom": 127, "magnetic_order": "antiferromagnetic"}, "notes_on_the_results": {"notes": ["At Ru the calculation gives a contact hyperfine field of size 0.5 T.", "By Löwdin's projections, Ru's d orbitals hold 7.87 electrons, and dxy + dx²−y² − (dxz + dyz)/2 − dz² is +0.01, with z along the axis of Vzz. These counts move charge from anions to cations, so they compare only between sites with like neighbours, and to about 0.03 electron. A positive imbalance makes Vzz more positive, but uneven p orbitals, which aren't counted, often outweigh it.", "The structure's symmetry would allow no gradient at Ru, but the magnetic order, or a distortion too slight to be shown, breaks that symmetry.", "The remaining notes are on the crystal's structure and ground state.", "Only some starts reach its moments, and DFT often gives such a metal moments that the real one lacks, so this one's may not be real."]}, "run_times": {"this_property": ["r²SCAN single point with electric field gradients, 2 runs (8 atoms, spin-polarised): 30 s (1,728 k-points) and 68 s (4,000 k-points) on 16 vCPUs (AMD EPYC).", "r²SCAN single point (8 atoms, 864 k-points, spin-polarised): 25 s on 16 vCPUs (AMD EPYC).", "Together these used 33 vCPU-minutes."]}}